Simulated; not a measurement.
{"formula": "AuCrS2", "space_group": "R-3m", "property": "electronic permittivity and Born charges", "method": {"name": "HSE06 perturbation theory, with the ions held, on the structure from r²SCAN, in its magnetic order", "program": "dft", "known_error": "In our tests of HSE06 on 15 magnetic insulators, beside four in which it gave no value or didn't finish, the electronic permittivity was typically 6% from the measured one, and no crystal's mean error was much over 10%, except in two compounds of Eu, whose values were 20 and 51% too high."}, "notes": ["The indices and the reflectance, at normal incidence, hold well below the gap and above the vibrations, and the polarisability is by Clausius and Mossotti's relation. A single permittivity is a mean over directions, and the single index and the reflectance follow from the mean electronic permittivity. The principal indices are listed lowest first, and the birefringence is their spread.", "Tensors have x along a and y in the plane of a and b, and a Born tensor is that of the atom at its site's listed position, with a row for each direction of the field.", "The structure's stability wasn't tested in HSE06.", "The values leave out spin–orbit coupling.", "The remaining notes are on the crystal's structure and ground state.", "With spin–orbit coupling a gap in r²SCAN is usually too narrow, so it needn't be nearer the real one than the gap without.", "r²SCAN can choose the wrong magnetic order, or give one to a crystal that really has none."], "caution": "Some of these results are doubtful; see the notes after them.", "values": {"electronic_permittivity": 8.17, "refractive_index": 2.86, "principal_refractive_indices": [2.794, 2.794, 2.984], "birefringence": 0.19, "reflectance_below_the_gap": 0.232, "electronic_polarisability_Å3_per_formula_unit": 13.0, "electronic_permittivity_tensor": [[7.81, 0, 0], [0, 7.81, 0], [0, 0, 8.9]], "born_charges_e": [{"site": "Au", "mean": 0.22, "tensor": [[-0.02, 0, 0], [0, -0.02, 0], [0, 0, 0.69]]}, {"site": "Cr", "mean": 2.21, "tensor": [[2.76, 0, 0], [0, 2.76, 0], [0, 0, 1.11]]}, {"site": "S", "mean": -1.22, "tensor": [[-1.37, 0, 0], [0, -1.37, 0], [0, 0, -0.9]]}]}, "structure": {"cell": {"a": 3.539, "c": 21.336}, "sites": [["Au", "3a", 0, 0, 0], ["Cr", "3b", 0, 0, 0.5], ["S", "6c", 0, 0, 0.1077]], "relaxed_in": "r²SCAN", "starting_structure": "a measured one from the Crystallography Open Database"}, "ground_state": {"method": "r²SCAN", "program": "dft", "energy_above_hull_meV_per_atom": 0, "magnetic_order": "antiferromagnetic"}, "notes_on_the_results": {"notes": ["Where the gap without exact exchange is narrow or closed, as it is here, HSE06's electronic permittivity can be far off.", "The remaining notes are on the crystal's structure and ground state.", "Without a U, the gap in r²SCAN of a compound with moments on an open d shell can be several times too narrow."]}, "run_times": {"this_property": ["HSE06 single point (8 atoms, 25 k-points, spin-polarised): 18 s on 16 vCPUs (AMD EPYC).", "HSE06 DFPT permittivity and Born charges with their ground state, 2 runs (8 atoms, spin-polarised): 6.2 min (25 k-points) and 21 min (128 k-points) on 16 vCPUs (AMD EPYC).", "Together these used 7.5 vCPU-hours."]}}